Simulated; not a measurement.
{"formula": "ThCo2P2", "space_group": "P4/nmm", "property": "electric field gradients and quadrupole couplings", "method": {"name": "r²SCAN", "program": "dft", "known_error": "In our tests on 74 crystals, none a known magnet or with a U, 83 quadrupole couplings lay typically 10% from the measured ones, but small ones can be far off, and in four salts with nearly degenerate d orbitals Fe's Mössbauer splittings were mostly 1.6 to 3 times too large."}, "notes": ["The gradients are for atoms at rest. Vzz is the tensor's principal value of largest size. A coupling is the size of eQVzz/h, for the isotope's tabulated quadrupole moment Q (Stone, IAEA, INDC(NDS)-0833, 2021). A site's number counts its element's sites in the structure's order.", "Spin–orbit coupling is left out, which can move the gradients at and beside Th. In our tests it moved some heavy elements' by next to nothing, and Bi's in Bi₂Se₃ by over half.", "We haven't compared a gradient at Th with measurement, so the known error doesn't cover it.", "The gradients are those of the magnetic state, whose order, uneven filling of the orbitals or slight distortion can give a site a gradient or an asymmetry that the structure's symmetry forbids. Where it makes a site's atoms differ, the largest is given. An NQR line leaves out the hyperfine field of that order, which would split it.", "The remaining notes are on the crystal's structure and ground state.", "r²SCAN can give a metal moments that are too large, or that the real one lacks, and can choose the wrong order."], "caution": "Some of these results are doubtful; see the notes after them.", "values": {"sites": {"Th": {"Vzz_1e21_V_per_m2": 0.78, "asymmetry": 0.0, "isotope": "229Th", "quadrupole_coupling_size_MHz": 58.6, "highest_NQR_line_MHz": 17.6}, "Co1": {"Vzz_1e21_V_per_m2": -5.66, "asymmetry": 0.0, "Vzz_axis": "along c", "isotope": "59Co", "quadrupole_coupling_size_MHz": 57.5, "highest_NQR_line_MHz": 12.3}, "Co2": {"Vzz_1e21_V_per_m2": -2.63, "asymmetry": 0.0, "Vzz_axis": "along c (towards a neighbouring P)", "isotope": "59Co", "quadrupole_coupling_size_MHz": 26.7, "highest_NQR_line_MHz": 5.72}, "P1": {"Vzz_1e21_V_per_m2": -4.06, "asymmetry": 0.0}, "P2": {"Vzz_1e21_V_per_m2": 1.0, "asymmetry": 0.0}}}, "structure": {"origin_choice": 2, "cell": {"a": 4.028, "c": 9.042}, "sites": [["Th", "2c", 0.25, 0.25, 0.2494], ["Co", "2a", 0.75, 0.25, 0], ["Co", "2c", 0.25, 0.25, 0.6084], ["P", "2b", 0.75, 0.25, 0.5], ["P", "2c", 0.25, 0.25, 0.8702]], "relaxed_in": "r²SCAN", "starting_structure": "a calculated one from the Materials Project"}, "ground_state": {"method": "r²SCAN", "program": "dft", "energy_above_hull_meV_per_atom": 0, "magnetic_order": "antiferromagnetic", "kind_of_order_is_decided_in_this_method": false}, "notes_on_the_results": {"notes": ["By Löwdin's projections, Co1's d orbitals hold 7.94 electrons, and dxy + dx²−y² − (dxz + dyz)/2 − dz² is −0.15, with z along the axis of Vzz; Co2's d orbitals hold 7.99 electrons, and dxy + dx²−y² − (dxz + dyz)/2 − dz² is −0.15, with z along the axis of Vzz. These counts move charge from anions to cations, so they compare only between sites with like neighbours, and to about 0.03 electron. A positive imbalance makes Vzz more positive, but uneven p orbitals, which aren't counted, often outweigh it.", "At Th, P1 and P2, a coarser mesh of k-points may change the gradient by up to a quarter, or by 0.04 × 10²¹ V/m² where it is small.", "The remaining notes are on the crystal's structure and ground state.", "Learned potentials relaxed some other structures of this formula and put them higher, and DFT didn't calculate them, so one may still be lower.", "The magnetic order is undecided, since the lowest states are too close to rank with confidence."]}, "run_times": {"this_property": ["r²SCAN single point with electric field gradients, 2 runs (20 atoms, spin-polarised): 40 s (288 k-points) and 68 s (676 k-points) on 16 vCPUs (AMD EPYC).", "r²SCAN single point (20 atoms, 288 k-points, spin-polarised): 54 s on 16 vCPUs (AMD EPYC).", "Together these used 43 vCPU-minutes."]}}